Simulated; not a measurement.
{"formula": "ScHfNi10", "space_group": "Pmmm", "property": "magnetocrystalline anisotropy and orbital moments", "method": {"name": "r²SCAN with spin–orbit coupling, in the projected form, by second variation, summed by tetrahedra, without the spins' canting", "program": "dft", "known_error": "On 20 ferromagnetic metals in our tests, given their measured structures and orders, it had the measured easy direction for 16 and the anisotropy constant within a factor of two for 10, but another order can reverse its sign. r²SCAN has no unique form for spins that can tilt. On 60 random magnets with small cells, in the DFT code but with smearing, older PAW data and coarser k-meshes, the spin–orbit part in its multicollinear form, which we trust less, differed from the projected form's by a median of 21%, and had the other sign for 6."}, "notes": ["The anisotropy field is 2K/M, the magnetic hardness is √(K/μ₀M²), and the bound on the energy product is for a coercivity as large as that field.", "With so heavy an element, second variation can be a third off a self-consistent result.", "The anisotropy is for 0 K, and includes the dipolar energy. We haven't tested the orbital moments against measurements.", "An element's sites are numbered as they come in the structure."], "caution": "The crystal's structure or ground state is in some doubt; see the notes after the results.", "structure": {"cell": {"a": 3.913, "b": 4.691, "c": 8.122}, "sites": [["Sc", "1a", 0, 0, 0], ["Hf", "1g", 0, 0.5, 0.5], ["Ni", "1d", 0.5, 0, 0.5], ["Ni", "1f", 0.5, 0.5, 0], ["Ni", "2q", 0, 0, 0.3342], ["Ni", "2r", 0, 0.5, 0.1677], ["Ni", "4v", 0.5, 0.2525, 0.2529]], "relaxed_in": "r²SCAN", "starting_structure": "a calculated one from the Alexandria database"}, "values": {"anisotropy_constant_MJ_per_m3": 0.22, "anisotropy_energy_meV_per_magnetic_atom": 0.021, "easy_axis": "a", "hard_axis": "c", "direction_is_clear_of_the_k_point_error": true, "anisotropy_field_T": 2.1, "magnetic_hardness_parameter": 2.02, "bound_on_the_energy_product_kJ_per_m3": 14, "spin_magnetisation_T": 0.26, "orbital_moments_μB": {"spins along a": {"Sc": 0.0, "Hf": -0.003, "Ni1": 0.032, "Ni2": 0.036, "Ni3": 0.015, "Ni4": 0.017, "Ni5": 0.034}, "spins along b": {"Sc": -0.004, "Hf": -0.01, "Ni1": 0.028, "Ni2": 0.03, "Ni3": 0.02, "Ni4": 0.022, "Ni5": 0.033}}}, "ground_state": {"method": "r²SCAN", "program": "dft", "energy_above_hull_meV_per_atom": 40, "magnetic_order": "ferromagnetic"}, "notes_on_the_results": {"notes": ["Spin–orbit coupling is added to the collinear state by second variation. In r²SCAN the spin moments within atomic spheres are Sc −0.09, Hf −0.08, Ni1 0.45, Ni2 0.47, Ni3 0.32, Ni4 0.35, Ni5 0.46 μB.", "The easiest direction is a. Spins along b cost 0.0207 meV per magnetic atom more, and along c, the hardest, 0.0215. The barrier between the first two is K = 0.222 MJ/m³, to within about 0.034 from the k-points and how they are summed.", "In meV per magnetic atom, the energy along b less that along a is made of +0.0145 from spin–orbit coupling in second variation with smearing, +0.0057 from removing the smearing and +0.0005 from the dipolar fields between the atoms (without a sample's shape). Half the change in each element's spin–orbit energy is Sc +0.0000, Hf −0.0020, Ni +0.0167. That splits what two elements cause together equally between them, and would add up to the first part if second order were exact.", "Orbital moments are means over a site's atoms, projected on orthogonalised (Löwdin) atomic orbitals, in second variation, and positive where parallel to the atom's spin.", "The dipolar part is summed over the spin density of the run without spin–orbit coupling. It leaves out each atom's field on itself, taking an atom to be all the points that lie nearest to it.", "In its projected form, r²SCAN sees the spin density only along the direction that is being tested, so a tilt of the spins away from that direction has no exchange field. Symmetry lets the spins cant when they lie along some of these directions. The projected form leaves out the energy of that canting, which can exceed the whole anisotropy, and reverse its sign.", "The finest k-mesh has 2,048 points. The directions' energies are summed on it by tetrahedra, which have no smearing but converge more slowly with the k-mesh. The density, the spin and orbital moments and the elements' shares have a Gaussian smearing of 0.1 eV. The PAW data and the cutoff, of 528 eV, are the defaults of the DFT code.", "The remaining notes are on the crystal's structure and ground state.", "DFT often gives a metal weak moments that the real one lacks, so this one's may not be real."]}, "run_times": {"this_property": ["r²SCAN single point (12 atoms, 256 k-points, spin-polarised): 29 s on 8 vCPUs (Intel Xeon).", "NumPy and SciPy, dipolar sum over the spin density: 6 s on 8 vCPUs (Intel Xeon).", "r²SCAN single point with force-theorem magnetic anisotropy, continued from the converged state (12 atoms, 256 k-points, 2,048-point k-mesh for the non-self-consistent bands, spin-polarised): 5.1 min on 8 vCPUs (Intel Xeon).", "Together these used 46 vCPU-minutes."]}}